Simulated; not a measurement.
{"formula": "KCu2NbSe4", "space_group": "Ama2", "property": "point defect", "of": {"defect": "K on Cu's site", "site": ["Cu", "4b", 0.25, 0.3929, 0.2453]}, "method": {"name": "r²SCAN+rVV10 supercell at one k-point, searched from several starting structures in PBEsol, corrected for its size, and set against HSE06's band edges", "program": "VASP 6.6.1, with our DFT code for the band edges and the permittivity, and pydefect 0.10.1 for the correction"}, "notes": ["Charges from +2 to −2 were calculated, in a supercell of 48 atoms whose images lie 9.5 Å apart. There, at one mean-value k-point, away from Γ, VASP relaxed 18 defect structures with PBEsol, and then, with r²SCAN+rVV10, the best at each charge that the defect held. A relaxation stops, often at its first step in the second functional, once it is predicted to gain under 4 meV more in the first or 8 meV in the second, and that gain is counted. One that runs out of steps may have up to 50 meV left. The size correction (after Kumagai and Oba) uses a static permittivity of 8.4 to 14.1 by axis.", "An electron that might trap itself beside it wasn't sought. Only the nearest neighbours are listed, so longer bonds may be left out.", "The remaining notes are on the crystal's structure and ground state.", "r²SCAN+rVV10 puts Cu's and Ag's filled d levels too high, so such a compound's gap is typically 0.6 to 1.1 eV too narrow, and can close."], "caution": "Some of these results are doubtful; see the notes after them.", "values": {"host_band_gap_eV": 2.21, "stable_charges": [0], "transition_levels": [], "formation_energy_with_fermi_level_at_valence_band_top_eV": {"0": 1.86}, "formation_energy_with_fermi_level_in_mid_gap_eV": 1.86, "growth_for_these_energies": {"favours_the_defect": "most", "chemical_potentials_from_elements_at_0_K_eV": {"K": -2.01, "Cu": 0.0}, "in_equilibrium_with": ["solid K₃Cu₃Nb₂Se₈ from the Materials Project"]}, "opposite_growth": {"chemical_potentials_from_elements_at_0_K_eV": {"K": -2.08, "Cu": 0.0}, "in_equilibrium_with": ["solid Cu₃NbSe₄ from the Materials Project"], "adds_to_formation_energy_eV": 0.07}}, "structure": {"cell": {"a": 7.62, "b": 18.814, "c": 5.639}, "sites": [["K", "4b", 0.25, 0.1822, 0], ["Cu", "4a", 0, 0, 0.2634], ["Cu", "4b", 0.25, 0.3929, 0.2453], ["Nb", "4b", 0.25, 0.3895, 0.7454], ["Se", "4b", 0.25, 0.2868, 0.4904], ["Se", "4b", 0.25, 0.4972, 0.4972], ["Se", "8c", 0.0089, 0.1076, 0.4964]], "relaxed_in": "r²SCAN+rVV10", "starting_structure": "a measured one from the Crystallography Open Database"}, "ground_state": {"method": "r²SCAN+rVV10", "program": "our DFT code", "energy_above_hull_meV_per_atom": 0, "magnetic_order": "none"}, "notes_on_the_results": {"notes": ["Aligned by the mean electrostatic potential, HSE06's valence-band top lies 0.42 eV below r²SCAN+rVV10's, and its conduction-band bottom 0.21 eV above r²SCAN+rVV10's, whose gap is 1.59 eV with the supercell's settings. Unless it is said below, a deep level stays put while those edges move, so its depth changes by that edge's shift.", "The defect is neutral at every Fermi level, with no level in the gap.", "At a charge of 0, it has 4 Se at 2.92 to 3.28 Å, 1 Nb at 3.26 Å, 1 K at 3.33 Å and 1 Cu at 3.43 Å, where Cu had 4 Se at 2.42 Å and 2 Nb at 2.82 Å (of which 1 Nb is now 3.84 Å away and 1 Se is now 3.69 Å away), and lies 1.8 Å off the site, and one Se atom has moved 1.2 Å away from the defect's site.", "At a charge of 0 at least one starting structure didn't settle, or rearranged the whole cell, and is left out. It didn't settle on every site, so a lower one may have been missed.", "The supercell's shape and volume were held, and the strain around this K reaches its images, so the formation energies may be too high or too low."], "on_the_method": {"known_error": "This sort of defect wasn't checked systematically, but donors' levels deeper than 0.1 eV were 0.4 eV from measured ones on average, and anion vacancies' 0.6 eV; formation energies were 0.5 eV off for Schottky and Frenkel pairs, nearly all in halides, and a like calculation of neutral oxygen vacancies was 0.8 eV off."}}, "run_times": {"this_property": ["Our DFT code, r²SCAN single point, 2 runs (16 atoms): 21 s (24 k-points) and 43 s (120 k-points) on 4 vCPUs (AMD EPYC).", "Our DFT code, r²SCAN single point with band energies (16 atoms, 24 k-points, bands at 50 k-points): 20 s on 16 vCPUs (AMD EPYC).", "Our DFT code, r²SCAN single point with band energies (16 atoms, 24 k-points, bands at 18 k-points): 38 s on 4 vCPUs (AMD EPYC).", "Our DFT code, HSE06 single point with band energies (16 atoms, 36 k-points, bands at 3 k-points): 4.2 min on 16 vCPUs (AMD EPYC).", "Our DFT code, r²SCAN single point with band energies (16 atoms, 48 k-points, bands at 4 k-points): 33 s on 4 vCPUs (Intel Xeon).", "Our DFT code, r²SCAN DFPT Γ-point phonons, permittivity and Born charges with their ground state (16 atoms, 48 k-points, further k-points of its own for the field's response): 1.9 min on 16 vCPUs (AMD EPYC).", "Our DFT code, r²SCAN DFPT Γ-point phonons with their ground state (16 atoms, 162 k-points): 2.4 min on 16 vCPUs (AMD EPYC).", "pydefect, finite-size charge corrections, 14 runs: 2 to 4 s each on 4 vCPUs (AMD EPYC), summing to 42 s.", "Its runs, timed or not, include those on the perfect crystal, and any on an element, but not those behind its hull of competing phases."]}}